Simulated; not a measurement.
{"material": "IrSn₂ on AlGaN₂(000-1)", "family": "contacts to nitride semiconductors", "design": {"semiconductor": "AlGaN2", "face": "(000-1)", "contact": "IrSn2"}, "name": "IrSn₂ on AlGaN₂(000-1)", "semiconductor": "AlGaN2", "semiconductor_face": "(000-1)", "contact": "IrSn2", "contact_structure": "relaxed from COD 9009019", "contact_space_group": "Fm-3m", "spin": "none, so any magnetic order is left out", "terminating_element": null, "segregated_element": null, "method": "Periodic cells of alternating semiconductor and contact, each with two interfaces and its own orientation of the contact, which takes the strain. The learned potential PET-MAD chose each cell's endings and arrangement. Our DFT code then relaxed all but the semiconductor's middle in r²SCAN (PAW, 480 eV). A barrier joins r²SCAN's Fermi level to the bulk's HSE06 band edges through the electrostatic potential in that middle, with spin–orbit coupling in the valence edge. It is the named face's, and the interface energy is the mean of that face's and the opposite one's. The interface energy is against the bulk semiconductor and the strained contact, whose strain energy is the learned potential's, at the chemical potentials given, which are in the middle of any range that is left free, and against the pure element for any added atoms. That with no reservoir has each cell at the potentials that favour it least, of those that the two crystals allow with the difference between the two mixed elements held as given. A relaxation has settled once its forces are under 0.12 eV/Å and the next step promises under 0.03 eV, or once they are under 0.35 eV/Å and two steps have gained under 0.03 eV.", "check_against_measurements": {"summary": "This method failed its comparison with measurements on such contacts. Against published electron barriers of 13 contacts on GaN and AlN, it was 1.16 eV off (root mean square), though studies of n-type and p-type layers differ by more than that among themselves. Within one study, the difference between two contacts was 1.00 eV off, which is worse than the 0.42 eV of predicting none. AlGaN₂, BN, most compounds and interface energies are unchecked. That comparison came before the search was made to favour stoichiometric faces, and a rerun of most of its cases was still worse than predicting none. The calculated gaps of GaN and AlN are 3.15 and 5.61 eV, against a measured 3.43 (Liu et al., MRS Proceedings) and 6.02 (Physical Review B 82, 075208, 2010). So these values are this method's, and aren't known to be a real contact's.", "properties": {}}, "notes": ["across this face the ordered alloy is a stack of pure planes, and each face is tried with only three of its four endings, so which parent compound's layer the contact meets, and a surplus of up to a plane, needn't be a preference", "on this polar face the barrier is rough, as the potential's slope in the semiconductor's middle is followed in a straight line to the face", "every interface is clean and at 0 K; the search lets the outer 3 to 4 Å of each crystal mix, which for a reactive metal can take up most or all of the contact, as that may be only 11 Å thick", "the search is short and can miss the lowest arrangement, and the barriers have no image lowering or band bending", "the k-mesh is shifted to leave out the zone's centre, so states at a band's very edge aren't sampled; a negative barrier means that the Fermi level lies in the band, and its size is rough", "VASP supplied the band edges' small steps from the k-mesh to the true extrema, and the spin–orbit shift", "the two mixed elements' chemical potentials differ as the energies of formation of AlN and GaN do, or as nearly as the contact allows", "in choosing the cells, any more or less N than a stoichiometric face has was priced at whichever end of the semiconductor's range of chemical potentials favours it least", "AlGaN₂ is an ordered crystal, which stands for the alloy with equal parts", "the search could add or remove outer atoms, so the element that meets the contact needn't be the one that usually ends this face"], "caution": "Some of these results are doubtful; see the notes after them.", "electron_barrier_eV": 3.04, "hole_barrier_eV": 1.15, "hse06_band_gap_eV": 4.18, "interface_energy_J_per_m2": 2.28, "interface_energy_with_no_reservoir_J_per_m2": 2.38, "values_are": "means over the cells", "cells_without_a_result": 0, "barrier_standard_error_eV": 0.26, "barrier_standard_error_is": "from these cells' scatter", "chemical_potentials_against_the_elements_eV": {"Al": -2.6, "Ga": -0.65, "N": -0.65, "Ir": -0.57, "Sn": -0.29}, "cells": [{"contact_face": "(111)", "contact_strains_percent": [6.7, 6.7], "area_angstrom2": 60.0, "formula": "Al34Ga29Ir12N63Sn27", "electron_barrier_eV": 3.29, "hole_barrier_eV": 0.89, "interface_energy_J_per_m2": 2.26, "rough_electron_barrier_at_the_opposite_face_eV": 1.02, "k_mesh": [4, 4, 1], "largest_force_eV_per_angstrom": 0.138, "relaxation_settled": true, "thickest_mixed_layer_angstrom": 2.0, "contact_atoms": 39, "contact_atoms_over_3.6_angstrom_from_the_semiconductors": 26, "structure_from_the_learned_potential": {"lattice_angstrom": [[6.291, 5.448, 0.0], [-7.864, 2.724, 0.0], [-3.01, -1.889, 38.612]], "species": ["Sn", "Sn", "Sn", "Ir", "Ir", "Ir", "Ga", "Sn", "Sn", "Sn", "Al", "Al", "Al", "N", "N", "N", "N", "N", "Al", "N", "N", "Al", "Al", "Ga", "Ga", "N", "Ga", "Ga", "N", "Ga", "N", "N", "N", "N", "N", "Ga", "Ga", "Al", "Al", "Al", "Al", "Al", "Al", "Al", "N", "N", "N", "N", "N", "N", "N", "Ga", "Ga", "Ga", "Ga", "Ga", "Ga", "Ga", "N", "N", "N", "N", "N", "N", "N", "Al", "Al", "Al", "Al", "Al", "Al", "Al", "N", "N", "N", "N", "N", "N", "N", "Ga", "Ga", "Ga", "Ga", "Ga", "Ga", "Ga", "N", "N", "N", "N", "N", "N", "N", "Al", "Al", "Al", "Al", "Al", "Al", "Al", "N", "N", "N", "N", "N", "N", "N", "Ga", "Ga", "Ga", "Ga", "Ga", "Ga", "Ga", "N", "N", "N", "N", "N", "N", "N", "Al", "Al", "Al", "Al", "Al", "Al", "Al", "N", "N", "N", "N", "N", "N", "N", "Sn", "Sn", "Sn", "Sn", "Sn", "Sn", "Ir", "Ir", "Ir", "Sn", "Sn", "Sn", "Sn", "Sn", "Sn", "Ir", "Ir", "Ir", "Sn", "Sn", "Sn", "Sn", "Sn", "Sn", "Ir", "Ir", "Ir", "Sn", "Sn", "Sn"], "cartesian_positions_angstrom": [[-5.027, 2.101, -14.112], [-0.451, 3.14, -14.235], [4.148, 4.294, -14.225], [2.137, 2.374, -13.31], [-0.769, 5.803, -13.254], [-2.388, 1.573, -13.123], [1.423, 4.716, -12.94], [-3.079, 4.266, -12.905], [-7.65, 3.157, -12.851], [3.164, 5.552, -10.936], [1.612, 2.685, -10.712], [-0.096, 5.469, -10.666], [-1.584, 2.646, -10.616], [-3.101, 3.594, -9.859], [-6.273, 3.682, -9.832], [-0.01, 3.611, -10.098], [1.458, 6.387, -9.928], [3.162, 3.592, -9.978], [-4.726, 2.758, -10.088], [-1.581, 6.344, -9.837], [-1.513, 0.933, -9.808], [-3.106, 5.418, -10.34], [-7.824, 2.718, -10.264], [0.002, 3.62, -8.051], [1.554, 6.307, -7.928], [-4.714, 2.707, -7.319], [3.137, 3.65, -7.976], [-1.59, 0.91, -7.875], [-3.165, 5.457, -7.285], [-1.56, 6.345, -7.87], [-7.861, 2.722, -7.263], [1.567, 2.768, -7.297], [-0.003, 5.405, -7.293], [-1.532, 2.73, -7.271], [3.132, 5.441, -7.282], [-3.101, 3.628, -7.845], [-6.302, 3.677, -7.848], [-4.716, 2.716, -5.38], [-3.154, 5.453, -5.37], [-1.554, 2.727, -5.365], [0.001, 5.431, -5.379], [0.001, -0.002, -5.36], [1.571, 2.742, -5.381], [3.141, 5.444, -5.371], [-6.285, 3.638, -4.834], [3.143, 3.634, -4.816], [-3.144, 3.628, -4.833], [-1.572, 6.349, -4.826], [-1.575, 0.906, -4.821], [0.005, 3.63, -4.806], [1.567, 6.353, -4.827], [-6.291, 3.632, -2.846], [3.145, 3.632, -2.846], [-3.145, 3.632, -2.846], [-1.573, 6.356, -2.846], [-1.573, 0.908, -2.846], [0.0, 3.632, -2.846], [1.573, 6.356, -2.846], [-4.718, 2.724, -2.178], [-3.145, 5.448, -2.178], [-1.573, 2.724, -2.178], [0.0, 5.448, -2.178], [0.0, 0.0, -2.178], [1.573, 2.724, -2.178], [3.145, 5.448, -2.178], [-4.718, 2.724, -0.286], [-3.145, 5.448, -0.286], [-1.573, 2.724, -0.286], [0.0, 5.448, -0.286], [0.0, 0.0, -0.286], [1.573, 2.724, -0.286], [3.145, 5.448, -0.286], [-6.291, 3.632, 0.286], [3.145, 3.632, 0.286], [-3.145, 3.632, 0.286], [-1.573, 6.356, 0.286], [-1.573, 0.908, 0.286], [0.0, 3.632, 0.286], [1.573, 6.356, 0.286], [-6.291, 3.632, 2.252], [3.145, 3.632, 2.252], [-3.145, 3.632, 2.252], [-1.573, 6.356, 2.252], [-1.573, 0.908, 2.252], [0.0, 3.632, 2.252], [1.573, 6.356, 2.252], [-4.718, 2.724, 2.919], [-3.145, 5.448, 2.919], [-1.573, 2.724, 2.919], [0.0, 5.448, 2.919], [0.0, 0.0, 2.919], [1.573, 2.724, 2.919], [3.145, 5.448, 2.919], [-4.72, 2.727, 4.818], [-3.145, 5.452, 4.822], [-1.572, 2.725, 4.815], [-0.003, 5.449, 4.818], [0.006, -0.002, 4.822], [1.577, 2.723, 4.823], [3.147, 5.444, 4.818], [-6.289, 3.632, 5.393], [3.146, 3.632, 5.392], [-3.146, 3.631, 5.382], [-1.573, 6.354, 5.389], [-1.571, 0.909, 5.376], [-0.001, 3.632, 5.38], [1.572, 6.356, 5.374], [1.576, 6.36, 7.334], [-1.562, 0.902, 7.337], [-3.154, 3.639, 7.348], [0.014, 3.636, 7.347], [-1.582, 6.353, 7.374], [-6.298, 3.638, 7.381], [3.145, 3.624, 7.38], [1.564, 2.732, 8.013], [6.282, 5.447, 8.003], [-3.147, 5.435, 8.018], [0.012, 5.451, 7.997], [3.149, 5.466, 7.986], [-1.573, 2.725, 7.994], [-4.713, 2.714, 8.007], [-1.572, 2.721, 9.859], [-0.052, 5.491, 9.896], [3.145, 5.383, 9.874], [-4.787, 2.752, 9.909], [1.636, 2.7, 9.958], [-1.497, 8.134, 9.936], [-3.151, 5.524, 9.961], [-6.293, 3.643, 10.434], [3.142, 3.653, 10.436], [-1.572, 6.35, 10.45], [-0.004, 3.651, 10.432], [-3.159, 3.626, 10.459], [-1.551, 0.902, 10.451], [1.57, 6.342, 10.476], [-0.276, 3.645, 12.498], [-3.222, 3.468, 12.552], [-1.575, 0.705, 12.54], [1.82, 6.23, 12.577], [1.442, 2.062, 14.107], [-1.832, 5.952, 14.392], [0.664, 5.032, 14.584], [-3.904, 4.342, 14.901], [-0.584, 0.35, 14.907], [-5.691, 2.203, 15.58], [3.276, 4.366, 15.509], [-1.516, 2.912, 15.652], [0.676, 4.895, 17.372], [-3.962, 4.16, 17.573], [-0.734, 0.334, 17.57], [-6.005, 2.195, 18.262], [3.339, 4.1, 18.237], [-1.36, 3.104, 18.324], [1.259, 2.257, 19.047], [-3.442, 1.313, 18.997], [-1.811, 5.825, 19.118], [-6.037, 2.28, 20.961], [3.393, 4.041, 20.949], [-1.369, 3.083, 21.03], [1.289, 2.275, 21.727], [-3.453, 1.29, 21.706], [-1.841, 5.827, 21.804], [0.766, 4.996, 22.538], [-3.989, 4.067, 22.597], [-0.802, 0.326, 22.563]]}, "structure_relaxed_in_r2scan": {"lattice_angstrom": [[6.291, 5.448, 0.0], [-7.864, 2.724, 0.0], [-2.941, -1.936, 38.582]], "species": ["Sn", "Sn", "Sn", "Ir", "Ir", "Ir", "Ga", "Sn", "Sn", "Sn", "Al", "Al", "Al", "N", "N", "N", "N", "N", "Al", "N", "N", "Al", "Al", "Ga", "Ga", "N", "Ga", "Ga", "N", "Ga", "N", "N", "N", "N", "N", "Ga", "Ga", "Al", "Al", "Al", "Al", "Al", "Al", "Al", "N", "N", "N", "N", "N", "N", "N", "Ga", "Ga", "Ga", "Ga", "Ga", "Ga", "Ga", "N", "N", "N", "N", "N", "N", "N", "Al", "Al", "Al", "Al", "Al", "Al", "Al", "N", "N", "N", "N", "N", "N", "N", "Ga", "Ga", "Ga", "Ga", "Ga", "Ga", "Ga", "N", "N", "N", "N", "N", "N", "N", "Al", "Al", "Al", "Al", "Al", "Al", "Al", "N", "N", "N", "N", "N", "N", "N", "Ga", "Ga", "Ga", "Ga", "Ga", "Ga", "Ga", "N", "N", "N", "N", "N", "N", "N", "Al", "Al", "Al", "Al", "Al", "Al", "Al", "N", "N", "N", "N", "N", "N", "N", "Sn", "Sn", "Sn", "Sn", "Sn", "Sn", "Ir", "Ir", "Ir", "Sn", "Sn", "Sn", "Sn", "Sn", "Sn", "Ir", "Ir", "Ir", "Sn", "Sn", "Sn", "Sn", "Sn", "Sn", "Ir", "Ir", "Ir", "Sn", "Sn", "Sn"], "cartesian_positions_angstrom": [[-5.037, 2.165, -14.048], [-0.462, 3.143, -14.199], [4.09, 4.354, -14.237], [2.183, 2.261, -13.286], [-0.688, 5.791, -13.232], [-2.417, 1.662, -13.085], [1.44, 4.64, -12.904], [-3.044, 4.351, -12.901], [-7.7, 3.138, -12.872], [3.156, 5.566, -10.93], [1.612, 2.68, -10.696], [-0.091, 5.466, -10.669], [-1.596, 2.65, -10.629], [-3.116, 3.595, -9.855], [-6.267, 3.67, -9.846], [-0.007, 3.61, -10.088], [1.447, 6.414, -9.933], [3.155, 3.593, -9.963], [-4.722, 2.777, -10.278], [-1.584, 6.346, -9.844], [-1.51, 0.936, -9.803], [-3.115, 5.413, -10.355], [-7.83, 2.72, -10.278], [-0.001, 3.619, -8.055], [1.551, 6.338, -7.949], [-4.716, 2.711, -7.279], [3.134, 3.653, -7.976], [-1.587, 0.914, -7.88], [-3.166, 5.454, -7.284], [-1.563, 6.342, -7.883], [-7.856, 2.722, -7.264], [1.564, 2.759, -7.299], [0.003, 5.409, -7.296], [-1.54, 2.735, -7.269], [3.125, 5.449, -7.285], [-3.121, 3.618, -7.873], [-6.284, 3.664, -7.874], [-4.718, 2.718, -5.371], [-3.154, 5.452, -5.376], [-1.558, 2.73, -5.371], [0.002, 5.432, -5.386], [0.003, -0.002, -5.366], [1.569, 2.739, -5.388], [3.137, 5.447, -5.379], [-6.288, 3.64, -4.824], [3.143, 3.635, -4.817], [-3.143, 3.631, -4.823], [-1.571, 6.35, -4.824], [-1.575, 0.908, -4.821], [0.005, 3.631, -4.806], [1.567, 6.353, -4.818], [-6.291, 3.632, -2.846], [3.145, 3.632, -2.846], [-3.145, 3.632, -2.846], [-1.573, 6.356, -2.846], [-1.573, 0.908, -2.846], [0.0, 3.632, -2.846], [1.573, 6.356, -2.846], [-4.718, 2.724, -2.178], [-3.145, 5.448, -2.178], [-1.573, 2.724, -2.178], [0.0, 5.448, -2.178], [0.0, 0.0, -2.178], [1.573, 2.724, -2.178], [3.145, 5.448, -2.178], [-4.718, 2.724, -0.286], [-3.145, 5.448, -0.286], [-1.573, 2.724, -0.286], [0.0, 5.448, -0.286], [0.0, 0.0, -0.286], [1.573, 2.724, -0.286], [3.145, 5.448, -0.286], [-6.291, 3.632, 0.286], [3.145, 3.632, 0.286], [-3.145, 3.632, 0.286], [-1.573, 6.356, 0.286], [-1.573, 0.908, 0.286], [0.0, 3.632, 0.286], [1.573, 6.356, 0.286], [-6.291, 3.632, 2.252], [3.145, 3.632, 2.252], [-3.145, 3.632, 2.252], [-1.573, 6.356, 2.252], [-1.573, 0.908, 2.252], [0.0, 3.632, 2.252], [1.573, 6.356, 2.252], [-4.718, 2.724, 2.919], [-3.145, 5.448, 2.919], [-1.573, 2.724, 2.919], [0.0, 5.448, 2.919], [0.0, 0.0, 2.919], [1.573, 2.724, 2.919], [3.145, 5.448, 2.919], [-4.719, 2.724, 4.819], [-3.144, 5.449, 4.823], [-1.571, 2.722, 4.817], [-0.001, 5.446, 4.82], [0.006, -0.004, 4.823], [1.577, 2.72, 4.824], [3.148, 5.442, 4.819], [-6.288, 3.63, 5.389], [3.147, 3.63, 5.389], [-3.144, 3.629, 5.377], [-1.571, 6.353, 5.385], [-1.569, 0.906, 5.373], [0.001, 3.629, 5.378], [1.576, 6.353, 5.37], [1.582, 6.35, 7.33], [-1.557, 0.894, 7.336], [-3.152, 3.634, 7.342], [0.018, 3.629, 7.345], [-1.576, 6.35, 7.368], [-6.295, 3.633, 7.375], [3.147, 3.619, 7.375], [1.568, 2.724, 8.018], [6.288, 5.442, 8.01], [-3.143, 5.43, 8.012], [0.017, 5.444, 7.99], [3.156, 5.458, 7.99], [-1.572, 2.718, 7.981], [-4.71, 2.705, 7.996], [-1.574, 2.712, 9.839], [-0.039, 5.48, 9.882], [3.158, 5.374, 9.877], [-4.78, 2.732, 9.89], [1.639, 2.69, 9.962], [-1.492, 8.124, 9.944], [-3.144, 5.516, 9.951], [-6.276, 3.627, 10.444], [3.151, 3.642, 10.446], [-1.56, 6.336, 10.447], [-0.01, 3.643, 10.428], [-3.162, 3.615, 10.445], [-1.542, 0.9, 10.455], [1.584, 6.325, 10.474], [-0.395, 3.703, 12.471], [-3.38, 3.512, 12.531], [-1.529, 0.827, 12.556], [1.845, 6.201, 12.578], [1.381, 2.186, 14.21], [-1.847, 5.963, 14.339], [0.661, 4.98, 14.571], [-3.961, 4.397, 14.899], [-0.506, 0.366, 14.906], [-5.739, 2.193, 15.573], [3.297, 4.343, 15.576], [-1.508, 2.985, 15.681], [0.644, 4.925, 17.374], [-3.963, 4.177, 17.555], [-0.73, 0.395, 17.56], [-5.982, 2.216, 18.237], [3.343, 4.13, 18.27], [-1.398, 3.095, 18.335], [1.276, 2.275, 19.045], [-3.447, 1.297, 19.02], [-1.849, 5.857, 19.137], [-6.04, 2.294, 20.935], [3.361, 4.058, 20.973], [-1.388, 3.114, 21.004], [1.273, 2.277, 21.715], [-3.484, 1.275, 21.749], [-1.826, 5.88, 21.834], [0.732, 4.99, 22.523], [-3.964, 4.048, 22.609], [-0.795, 0.352, 22.546]]}}, {"contact_face": "(111)", "contact_strains_percent": [6.7, 6.7], "area_angstrom2": 60.0, "formula": "Al35Ga28Ir12N63Sn26", "electron_barrier_eV": 2.78, "hole_barrier_eV": 1.41, "interface_energy_J_per_m2": 2.31, "rough_electron_barrier_at_the_opposite_face_eV": 1.07, "k_mesh": [4, 4, 1], "largest_force_eV_per_angstrom": 0.067, "relaxation_settled": true, "thickest_mixed_layer_angstrom": 0.0, "contact_atoms": 38, "contact_atoms_over_3.6_angstrom_from_the_semiconductors": 27, "structure_from_the_learned_potential": {"lattice_angstrom": [[6.291, 5.448, 0.0], [-7.864, 2.724, 0.0], [2.579, 0.206, 38.528]], "species": ["Ir", "Ir", "Ir", "Sn", "Sn", "Sn", "Sn", "Sn", "Sn", "Al", "Al", "Al", "N", "N", "N", "N", "N", "N", "N", "Al", "Al", "Al", "Al", "Ga", "Ga", "Ga", "Ga", "Ga", "Ga", "N", "N", "N", "N", "N", "N", "N", "Ga", "Al", "Al", "Al", "Al", "Al", "Al", "Al", "N", "N", "N", "N", "N", "N", "N", "Ga", "Ga", "Ga", "Ga", "Ga", "Ga", "Ga", "N", "N", "N", "N", "N", "N", "N", "Al", "Al", "Al", "Al", "Al", "Al", "Al", "N", "N", "N", "N", "N", "N", "N", "Ga", "Ga", "Ga", "Ga", "Ga", "Ga", "Ga", "N", "N", "N", "N", "N", "N", "N", "Al", "Al", "Al", "Al", "Al", "Al", "Al", "N", "N", "N", "N", "N", "N", "N", "Ga", "Ga", "Ga", "Ga", "Ga", "Ga", "Ga", "N", "N", "N", "N", "N", "N", "N", "Al", "Al", "Al", "Al", "Al", "Al", "Al", "N", "N", "N", "N", "N", "N", "N", "Sn", "Sn", "Sn", "Sn", "Ir", "Ir", "Ir", "Sn", "Sn", "Sn", "Sn", "Ir", "Ir", "Ir", "Sn", "Sn", "Sn", "Sn", "Sn", "Sn", "Ir", "Ir", "Ir", "Sn", "Sn", "Sn", "Sn", "Sn", "Sn"], "cartesian_positions_angstrom": [[-3.086, 2.466, -15.466], [-1.591, 7.042, -15.383], [1.624, 3.606, -15.532], [-1.014, 4.317, -14.489], [3.702, 5.28, -15.082], [-5.619, 3.104, -14.334], [-2.914, 1.947, -12.836], [2.263, 3.116, -13.054], [-2.526, 6.915, -12.865], [-4.675, 2.705, -10.558], [1.6, 2.742, -10.466], [-3.148, 5.499, -10.483], [-1.558, 0.911, -9.872], [-6.292, 3.608, -10.042], [3.152, 3.672, -9.884], [-3.16, 3.68, -9.926], [1.579, 6.355, -9.905], [-0.016, 3.603, -9.958], [-1.574, 6.347, -9.823], [-1.616, 2.708, -10.51], [3.169, 5.482, -10.486], [-0.038, -0.044, -10.515], [-0.006, 5.437, -10.038], [-3.15, 3.653, -7.936], [-6.285, 3.612, -7.981], [3.147, 3.643, -7.911], [1.615, 6.374, -7.879], [-0.009, 3.577, -7.89], [-1.605, 6.373, -7.846], [3.16, 5.448, -7.267], [-1.595, 2.724, -7.283], [0.016, 0.019, -7.275], [0.012, 5.432, -7.345], [1.58, 2.698, -7.312], [-4.717, 2.739, -7.3], [-3.162, 5.448, -7.26], [-1.566, 0.907, -7.911], [-4.719, 2.731, -5.374], [-3.15, 5.444, -5.356], [-1.58, 2.722, -5.365], [0.006, 5.442, -5.384], [0.008, 0.009, -5.363], [1.577, 2.715, -5.378], [3.152, 5.446, -5.357], [-6.286, 3.633, -4.822], [3.141, 3.629, -4.823], [-3.148, 3.629, -4.82], [-1.566, 6.353, -4.839], [-1.569, 0.907, -4.82], [0.001, 3.628, -4.842], [1.57, 6.357, -4.839], [-6.291, 3.632, -2.846], [3.145, 3.632, -2.846], [-3.145, 3.632, -2.846], [-1.573, 6.356, -2.846], [-1.573, 0.908, -2.846], [0.0, 3.632, -2.846], [1.573, 6.356, -2.846], [-4.718, 2.724, -2.178], [-3.145, 5.448, -2.178], [-1.573, 2.724, -2.178], [0.0, 5.448, -2.178], [0.0, 0.0, -2.178], [1.573, 2.724, -2.178], [3.145, 5.448, -2.178], [-4.718, 2.724, -0.286], [-3.145, 5.448, -0.286], [-1.573, 2.724, -0.286], [0.0, 5.448, -0.286], [0.0, 0.0, -0.286], [1.573, 2.724, -0.286], [3.145, 5.448, -0.286], [-6.291, 3.632, 0.286], [3.145, 3.632, 0.286], [-3.145, 3.632, 0.286], [-1.573, 6.356, 0.286], [-1.573, 0.908, 0.286], [0.0, 3.632, 0.286], [1.573, 6.356, 0.286], [-6.291, 3.632, 2.252], [3.145, 3.632, 2.252], [-3.145, 3.632, 2.252], [-1.573, 6.356, 2.252], [-1.573, 0.908, 2.252], [0.0, 3.632, 2.252], [1.573, 6.356, 2.252], [-4.718, 2.724, 2.919], [-3.145, 5.448, 2.919], [-1.573, 2.724, 2.919], [0.0, 5.448, 2.919], [0.0, 0.0, 2.919], [1.573, 2.724, 2.919], [3.145, 5.448, 2.919], [-4.718, 2.727, 4.817], [-3.142, 5.448, 4.817], [-1.573, 2.723, 4.817], [0.002, 5.448, 4.813], [0.001, 0.0, 4.817], [1.574, 2.725, 4.813], [3.146, 5.448, 4.813], [-6.292, 3.636, 5.39], [3.146, 3.632, 5.383], [-3.145, 3.632, 5.388], [-1.568, 6.356, 5.39], [-1.574, 0.904, 5.39], [0.001, 3.631, 5.383], [1.572, 6.356, 5.383], [1.569, 6.358, 7.345], [3.148, 3.637, 7.345], [0.002, 3.629, 7.345], [-1.561, 6.352, 7.356], [-1.582, 0.901, 7.356], [-6.292, 3.645, 7.356], [-3.145, 3.633, 7.356], [-4.727, 2.724, 8.001], [-3.142, 5.456, 8.001], [-1.568, 2.718, 8.001], [0.0, 0.001, 8.014], [0.011, 5.436, 8.019], [3.129, 5.446, 8.02], [1.578, 2.741, 8.021], [0.002, 0.001, 9.899], [0.044, 5.42, 9.921], [3.1, 5.427, 9.923], [1.579, 2.776, 9.924], [-4.726, 2.716, 9.898], [-1.56, 2.721, 9.899], [-3.147, 5.46, 9.899], [-3.145, 3.631, 10.394], [-1.531, 6.342, 10.442], [-6.299, 3.674, 10.443], [-1.603, 0.88, 10.443], [1.563, 6.384, 10.514], [-0.019, 3.61, 10.514], [3.176, 3.627, 10.517], [-6.236, 4.038, 12.562], [-1.245, 6.094, 12.559], [-1.948, 0.76, 12.562], [-3.147, 3.633, 12.557], [-0.468, 3.09, 12.729], [3.867, 3.503, 12.727], [1.328, 7.041, 12.732], [1.581, 4.541, 13.57], [-0.631, 2.708, 15.332], [4.276, 3.557, 15.33], [-5.213, 1.929, 15.336], [-3.145, 3.636, 16.239], [1.574, 4.554, 16.218], [0.011, 0.012, 16.199], [2.058, 1.874, 16.873], [-0.991, 5.467, 16.866], [-2.634, 0.85, 16.848], [-3.146, 3.616, 18.876], [1.555, 4.556, 18.896], [0.0, 0.008, 18.823], [2.119, 1.792, 19.565], [-1.078, 5.452, 19.554], [-2.617, 0.937, 19.53], [-0.488, 2.688, 20.382], [4.199, 3.659, 20.313], [-5.308, 1.823, 20.426], [2.276, 1.895, 22.293], [-1.093, 5.278, 22.269], [-2.784, 0.929, 22.217]]}, "structure_relaxed_in_r2scan": {"lattice_angstrom": [[6.291, 5.448, 0.0], [-7.864, 2.724, 0.0], [2.682, 0.151, 38.538]], "species": ["Ir", "Ir", "Ir", "Sn", "Sn", "Sn", "Sn", "Sn", "Sn", "Al", "Al", "Al", "N", "N", "N", "N", "N", "N", "N", "Al", "Al", "Al", "Al", "Ga", "Ga", "Ga", "Ga", "Ga", "Ga", "N", "N", "N", "N", "N", "N", "N", "Ga", "Al", "Al", "Al", "Al", "Al", "Al", "Al", "N", "N", "N", "N", "N", "N", "N", "Ga", "Ga", "Ga", "Ga", "Ga", "Ga", "Ga", "N", "N", "N", "N", "N", "N", "N", "Al", "Al", "Al", "Al", "Al", "Al", "Al", "N", "N", "N", "N", "N", "N", "N", "Ga", "Ga", "Ga", "Ga", "Ga", "Ga", "Ga", "N", "N", "N", "N", "N", "N", "N", "Al", "Al", "Al", "Al", "Al", "Al", "Al", "N", "N", "N", "N", "N", "N", "N", "Ga", "Ga", "Ga", "Ga", "Ga", "Ga", "Ga", "N", "N", "N", "N", "N", "N", "N", "Al", "Al", "Al", "Al", "Al", "Al", "Al", "N", "N", "N", "N", "N", "N", "N", "Sn", "Sn", "Sn", "Sn", "Ir", "Ir", "Ir", "Sn", "Sn", "Sn", "Sn", "Ir", "Ir", "Ir", "Sn", "Sn", "Sn", "Sn", "Sn", "Sn", "Ir", "Ir", "Ir", "Sn", "Sn", "Sn", "Sn", "Sn", "Sn"], "cartesian_positions_angstrom": [[-3.196, 2.499, -15.478], [-1.58, 7.022, -15.41], [1.525, 3.492, -15.377], [-1.144, 4.281, -14.839], [3.705, 5.242, -14.835], [-5.823, 3.403, -14.409], [-3.174, 2.204, -12.868], [1.459, 4.233, -12.856], [-1.755, 6.527, -12.798], [-4.692, 2.717, -10.517], [1.569, 2.778, -10.494], [-3.093, 5.487, -10.472], [-1.568, 0.879, -9.952], [-6.287, 3.646, -10.012], [3.17, 3.645, -9.918], [-3.16, 3.669, -9.893], [1.551, 6.36, -9.898], [-0.049, 3.615, -9.919], [-1.545, 6.343, -9.773], [-1.627, 2.706, -10.494], [3.111, 5.459, -10.529], [0.012, -0.068, -10.493], [-0.02, 5.451, -10.498], [-3.154, 3.647, -7.925], [-6.292, 3.638, -7.975], [3.153, 3.638, -7.938], [1.563, 6.354, -7.93], [-0.021, 3.63, -7.938], [-1.564, 6.349, -7.859], [3.145, 5.452, -7.287], [-1.587, 2.714, -7.288], [0.007, 0.02, -7.281], [0.013, 5.43, -7.252], [1.568, 2.724, -7.307], [-4.732, 2.729, -7.295], [-3.158, 5.451, -7.25], [-1.573, 0.898, -7.953], [-4.724, 2.727, -5.385], [-3.153, 5.448, -5.362], [-1.578, 2.72, -5.382], [0.005, 5.442, -5.363], [0.002, 0.01, -5.378], [1.57, 2.724, -5.392], [3.145, 5.45, -5.382], [-6.29, 3.637, -4.816], [3.137, 3.635, -4.815], [-3.149, 3.629, -4.815], [-1.572, 6.36, -4.816], [-1.575, 0.907, -4.815], [-0.003, 3.625, -4.815], [1.574, 6.36, -4.814], [-6.291, 3.632, -2.846], [3.145, 3.632, -2.846], [-3.145, 3.632, -2.846], [-1.573, 6.356, -2.846], [-1.573, 0.908, -2.846], [0.0, 3.632, -2.846], [1.573, 6.356, -2.846], [-4.718, 2.724, -2.178], [-3.145, 5.448, -2.178], [-1.573, 2.724, -2.178], [0.0, 5.448, -2.178], [0.0, 0.0, -2.178], [1.573, 2.724, -2.178], [3.145, 5.448, -2.178], [-4.718, 2.724, -0.286], [-3.145, 5.448, -0.286], [-1.573, 2.724, -0.286], [0.0, 5.448, -0.286], [0.0, 0.0, -0.286], [1.573, 2.724, -0.286], [3.145, 5.448, -0.286], [-6.291, 3.632, 0.286], [3.145, 3.632, 0.286], [-3.145, 3.632, 0.286], [-1.573, 6.356, 0.286], [-1.573, 0.908, 0.286], [0.0, 3.632, 0.286], [1.573, 6.356, 0.286], [-6.291, 3.632, 2.252], [3.145, 3.632, 2.252], [-3.145, 3.632, 2.252], [-1.573, 6.356, 2.252], [-1.573, 0.908, 2.252], [0.0, 3.632, 2.252], [1.573, 6.356, 2.252], [-4.718, 2.724, 2.919], [-3.145, 5.448, 2.919], [-1.573, 2.724, 2.919], [0.0, 5.448, 2.919], [0.0, 0.0, 2.919], [1.573, 2.724, 2.919], [3.145, 5.448, 2.919], [-4.719, 2.727, 4.821], [-3.143, 5.448, 4.821], [-1.574, 2.723, 4.821], [0.0, 5.448, 4.817], [-0.0, 0.001, 4.821], [1.572, 2.726, 4.817], [3.144, 5.448, 4.817], [-6.294, 3.636, 5.385], [3.146, 3.633, 5.377], [-3.146, 3.634, 5.383], [-1.569, 6.358, 5.385], [-1.575, 0.905, 5.385], [-0.0, 3.633, 5.377], [1.572, 6.357, 5.377], [1.567, 6.358, 7.345], [3.148, 3.636, 7.345], [-0.0, 3.63, 7.346], [-1.562, 6.354, 7.358], [-1.584, 0.902, 7.357], [-6.295, 3.646, 7.357], [-3.146, 3.634, 7.358], [-4.728, 2.727, 7.989], [-3.141, 5.458, 7.995], [-1.57, 2.718, 7.992], [-0.002, 0.002, 8.009], [0.009, 5.438, 8.01], [3.128, 5.445, 8.007], [1.577, 2.742, 8.007], [-0.006, 0.002, 9.903], [0.039, 5.418, 9.92], [3.095, 5.43, 9.914], [1.575, 2.775, 9.916], [-4.73, 2.715, 9.891], [-1.562, 2.721, 9.896], [-3.15, 5.462, 9.899], [-3.149, 3.632, 10.379], [-1.53, 6.342, 10.438], [-6.3, 3.679, 10.426], [-1.614, 0.882, 10.432], [1.558, 6.389, 10.492], [-0.021, 3.606, 10.494], [3.174, 3.629, 10.498], [-6.23, 4.01, 12.549], [-1.25, 6.143, 12.568], [-1.973, 0.766, 12.557], [-3.14, 3.64, 12.541], [-0.458, 3.112, 12.726], [3.855, 3.481, 12.704], [1.386, 7.01, 12.731], [1.594, 4.526, 13.595], [-0.585, 2.651, 15.33], [4.263, 3.477, 15.334], [-5.16, 1.857, 15.341], [-3.095, 3.577, 16.215], [1.629, 4.438, 16.197], [0.021, -0.084, 16.18], [2.1, 1.764, 16.871], [-0.964, 5.398, 16.862], [-2.589, 0.797, 16.863], [-3.111, 3.506, 18.828], [1.594, 4.429, 18.882], [0.032, -0.113, 18.797], [2.118, 1.666, 19.558], [-1.032, 5.363, 19.57], [-2.59, 0.801, 19.557], [-0.479, 2.606, 20.38], [4.221, 3.575, 20.425], [-5.252, 1.692, 20.426], [2.273, 1.688, 22.218], [-1.17, 5.256, 22.235], [-2.613, 0.907, 22.236]]}}], "notes_on_the_results": {"notes": ["in 1 of its 2 cells the two crystals have mixed, so the interface isn't abrupt: the barrier there is that of the mixed layer found, and not of the contact's own crystal and face, and the interface energy includes the heat of that reaction, as far as this thin cell and short search let it go", "the search could add or remove atoms at the chemical potentials given, as if from a reservoir, and the interface energy includes what that gained; had the two crystals been their only source, with pure elements left over or the alloy's proportions shifted, the same cells would give 2.38 J/m², or less if those elements reacted in turn"]}, "run_times": ["structure search with the learned potential PET-MAD, 2 runs (164 to 165 atoms): 466 to 625 s each on 16 vCPUs (AMD EPYC, Intel Xeon).", "r²SCAN relaxation in our DFT code, 2 runs (164 to 165 atoms): 213 to 529 s each on 16 vCPUs (AMD EPYC).", "r²SCAN single point in our DFT code (165 atoms): 707 s on 16 vCPUs (AMD EPYC).", "r²SCAN single point in our DFT code (164 atoms): 183 s on 16 vCPUs (AMD EPYC)."]}